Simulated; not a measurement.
{"step": "HI* + O* → OH* + I*", "face": "NiSi(010)", "about": "Part of a network of reactions for the thermal atomic layer deposition of NiSi on itself. The slab was cut from the crystal at rev-vdW-DF2's lattice (a = 5.156, b = 3.364, c = 5.600 Å), and is 6.7 Å thick, with its lowest 40% of atoms held and Ni and Si outermost. In rev-vdW-DF2 its surface energy is 16% above that of the lowest face that was tried, (111), at chemical potentials midway between those of the film's equilibria with its two neighbouring solids. In rev-vdW-DF2's tests of this slab with Cl, CO and an adatom, a finer k-mesh than the energies' moved an energy of adsorption by up to 0.01 eV (0.9%), a wider cell (where the site was the same) by 0.05 eV (3.9%), and more held layers by 0.03 eV (2.3%), where the percentages are of those energies' mean size. Large adsorbates in the wide cell also shift the top atoms sideways, by up to 0.5 Å, which those tests don't cover. ", "method": "Plane-wave PAW DFT in our DFT code. rev-vdW-DF2 made the structures and vibrations, from starts that learned potentials proposed, and r²SCAN+rVV10, optB88-vdW and RPBE are single points on those structures. optB88-vdW is close kin to rev-vdW-DF2, so their agreement shows little, and RPBE has no dispersion, so it binds large fragments too weakly. A star marks what is adsorbed. Each fragment is alone in its cell on a clean face, where a film that grows is crowded and rough. Energies are electronic, with no zero-point energy unless they say so. The slab is Ni40Si40, with its lowest 32 atoms held, in a cell of 1.16 nm² by 25 Å, with a dipole correction. Its k-mesh is 2×2 shifted for structures and 3×3 shifted for energies, which are extrapolated from a Gaussian smearing of 0.2 eV. Each energy had a search for lower electronic states. rev-vdW-DF2's also tested for a magnet, and the other methods have spin only where it found one. Wavenumbers are with the slab held still, so by the reduced mass the stretch of a bond to one of its atoms is too low, by up to about half where that atom is much the lighter. Reactants and products are each at their lowest found, and apart, from runs that aren't among those timed here. Atoms count as bonded within 1.22 times the sum of their covalent radii plus 0.1 Å, and hollows of different stacking aren't told apart.", "search": "The learned potential PET-MAD began 18 scans and 40 guesses with the bonds half made, and refined the lowest, which it also tried at 24 other places. Another learned potential climbed from 32 copies of the lowest tops. DFT tried 3 of the lowest paths, and a lower one may exist. Moves between sites and conformers are taken to be faster than the step. One calculator jumped between all these structures, which is the likely cause of any warning on its trajectory's energy.", "known_errors": ["Against 15 barriers of small molecules on Ru, Rh, Ir and NiAl, derived from measurements (three are those of functionals that match molecular beams, one of them RPBE), the mean absolute error was 0.41 eV (46% of the mean size) in rev-vdW-DF2, 0.50 (55%) in r²SCAN+rVV10, 0.35 (39%) in optB88-vdW and 0.16 (18%) in RPBE. On average rev-vdW-DF2 put the 7 from the gas 0.56 eV (77%) too low, the 5 splittings on the surface 0.29 eV (31%) too low and the 3 recombinations 0.28 eV (22%) too high. In rev-vdW-DF2, 29 differences between them of over 0.2 eV (0.87 on average) were 58% off, and 86% had the right sign. So rev-vdW-DF2 missed our pass mark (0.2 eV and 25%, with differences under 50% off and 85% right in sign). RPBE met it. Trends between faces are barely tested. No measured case had a halogen, a precursor or a large ligand, or was on Mo or a silicide.", "A random 162 steps were searched again on PET-MAD alone, about three times as hard and from another seed. In rev-vdW-DF2 its top was over 0.1 eV lower (about 14% of a typical barrier) in 24, and that much higher in 11. Only 10 of the lower ones were converged saddles that lead to the products, and those were at most 0.5 eV lower.", "As a test of the program alone, VASP made r²SCAN+rVV10 single points on the same structures for 1099 steps of smaller fragments without spin. Its barriers differed from our DFT code's by a mean 0.004 eV (0.6% of their mean size), and by at most 0.03."], "outcome": "The top is a saddle that was converged on DFT's forces, with a negative curvature along its mode. DFT relaxations from its two sides gave the structures before and after it. Those could stop at 0.05 eV/Å, so either may be a shelf and no true minimum.", "top_above_the_reactants_eV": {"rev-vdW-DF2": 0.11, "r²SCAN+rVV10": 0.12, "optB88-vdW": 0.13, "RPBE": 0.13, "range": "0.02 eV, 16% of their mean size (0.02 eV without RPBE)"}, "reaction_energy_eV": {"rev-vdW-DF2": -1.11, "r²SCAN+rVV10": -1.31, "optB88-vdW": -1.03, "RPBE": -1.11, "range": "0.28 eV, 25% of their mean size (0.28 eV without RPBE)", "signs": "agree"}, "rates": {"about": "By transition-state theory, at kT/h over the highest in free energy of the top and the two sides, with no tunnelling, diffusion or count of equivalent paths. Where two fragments meet, a constant is per site, and is to be multiplied by both coverages. The adsorbate's atoms vibrate harmonically on a rigid slab, with imaginary modes and those under 50 cm⁻¹ raised to that, which understates the entropy of what is loosely bound.", "°C": [200, 300, 400], "forward": {"rev-vdW-DF2_zero_point_change_to_the_top_eV": -0.04, "rev-vdW-DF2_prefactor_over_the_top_at_300_°C_per_s": "1.9e+12", "log10_rate_constant_per_s": {"rev-vdW-DF2": [11.6, 11.7, 11.8], "r²SCAN+rVV10": [11.5, 11.6, 11.7], "optB88-vdW": [11.3, 11.5, 11.6], "RPBE": [11.4, 11.5, 11.7], "range": [0.3, 0.2, 0.2], "range_without_RPBE": [0.3, 0.2, 0.2]}}, "backward": {"rev-vdW-DF2_zero_point_change_to_the_top_eV": -0.15, "rev-vdW-DF2_prefactor_over_the_top_at_300_°C_per_s": "1.6e+12", "log10_rate_constant_per_s": {"rev-vdW-DF2": [0.9, 2.9, 4.3], "r²SCAN+rVV10": [-1.4, 1.0, 2.7], "optB88-vdW": [1.5, 3.4, 4.7], "RPBE": [0.7, 2.7, 4.1], "range": [2.9, 2.4, 2.0], "range_without_RPBE": [2.9, 2.4, 2.0]}}}, "in_rev-vdW-DF2": {"apart": {"HI*": "I to 1 Ni", "O*": "O to 2 Si", "I*": "I to 1 Ni and 2 Si", "OH*": "O to 1 Si"}, "along_the_path": {"before": {"eV_against_the_top_on_the_structures_mesh": -0.23, "parting_I1–H2_Å": 1.66, "forming_H2–O3_Å": 3.42, "bonded": "I to 1 Ni; O to 2 Si"}, "top": {"eV_against_the_top_on_the_structures_mesh": 0.0, "parting_I1–H2_Å": 1.81, "forming_H2–O3_Å": 1.46, "bonded": "I to 1 Ni; O to 2 Si"}, "after": {"eV_against_the_top_on_the_structures_mesh": -1.13, "parting_I1–H2_Å": 2.96, "forming_H2–O3_Å": 0.98, "bonded": "I to 1 Ni and 1 Si; O to 1 Si"}}, "at_the_top": {"bonds_to_the_slab_Å": {"I1–Ni(s)": [2.77], "O3–Si(s)": [1.75, 1.83]}, "own_bonds_Å": {"I1–H2": 1.81}, "bader_charge_e": -1.42, "bader_charges_e": {"I1": -0.15, "H2": 0.25, "O3": -1.51}, "work_function_eV": {"clean": 5.01, "with_it": 4.88}, "d_band_centre_of_the_bonded_atoms_when_clean_eV": -1.77, "largest_move_of_a_slab_atom_Å": 0.44, "wavenumbers_cm-1": "680i 18 55 107 210 502 602 635 1084", "structure_Å": "I1 0.00 0.00 2.69; H2 0.96 -1.44 2.16; O3 1.43 -2.28 1.07; Ni(s) -0.97 0.34 0.12; Si(s) 2.42 -3.47 0.10; Si(s) 0.50 -1.43 -0.14"}}, "notes_on_the_results": {"doubts": ["The minimum just before the top, with the reactants side by side, lies 0.12 eV below them apart, so the barrier from there is that much higher."]}, "run_times": ["a search for a fragment's poses with the learned potential PET-MAD (82 atoms): 223 s on 16 vCPUs (Intel Xeon).", "a search for a step's saddles with the learned potential PET-MAD (83 atoms): 653 s on 16 vCPUs (Intel Xeon).", "rev-vdW-DF2 search for a saddle and its ends in our DFT code, with the learned potential PET-MAD choosing the steps, 2 runs (83 atoms): 287 to 1,303 s each on 16 vCPUs (AMD EPYC, Intel Xeon).", "rev-vdW-DF2 relaxation of a slab in our DFT code (80 atoms): 40 s on 16 vCPUs (Intel Xeon).", "rev-vdW-DF2 single point on a slab in our DFT code, with a search for lower electronic states, 3 runs (80 to 83 atoms): 38 to 647 s each on 16 vCPUs (Intel Xeon).", "r²SCAN+rVV10 single point on a slab in our DFT code, with a search for lower electronic states, 2 runs (80 to 83 atoms): 477 to 528 s each on 16 vCPUs (Intel Xeon).", "optB88-vdW single point on a slab in our DFT code, with a search for lower electronic states, 2 runs (80 to 83 atoms): 35 to 165 s each on 16 vCPUs (AMD EPYC, Intel Xeon).", "RPBE single point on a slab in our DFT code, with a search for lower electronic states, 2 runs (80 to 83 atoms): 28 to 81 s each on 16 vCPUs (AMD EPYC).", "searches for saddles and their ends with a learned potential, and not DFT (83 atoms): 58 s on one shared H100.", "rev-vdW-DF2 force constants of an adsorbate by finite differences in our DFT code (83 atoms): 266 s on 16 vCPUs (AMD EPYC)."]}